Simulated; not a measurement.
{"formula": "Cs2Np2PuTe6", "space_group": "C2/m", "property": "magnetic ground state among collinear orders", "method": {"name": "r²SCAN+rVV10", "program": "dft", "known_error": "On compounds of Ce, Yb and the actinides in our tests, it told rightly whether a magnet has a net moment or is an antiferromagnet in 29 of 41, and gave moments to 30 of 43 that have no magnetic order."}, "notes": ["The moments are spins alone, and a site's is that within a sphere whose radius is about 0.4 of its atom's shortest bond.", "A label such as Te1 counts that element's sites, in the structure's order.", "The values with spin–orbit coupling rest on a further run, with no atom moved and the spins started along c. All the others leave it out. A small change in an actinide's spin doesn't show that the coupling matters little.", "The polarisation is averaged over about 0.1 eV.", "A partly filled 5f shell has several states in r²SCAN, and a calculation can end in one that is up to 0.1 eV per atom above the lowest, with another gap and another ranking of the magnetic orders. In our tests, r²SCAN's volumes for metals with moments on uranium, plutonium or americium ran from 6% too small to 15% too large.", "The moments on neptunium and plutonium are the spins alone, without the orbital moment, which opposes the spin and is usually as large or larger. The real moments on neptunium and plutonium, and their order, may be quite different, and in many such metals they vanish. With five 5f electrons plutonium's real moment is about 1 μB at most, and with six it is zero, so a larger spin here doesn't mean a larger real moment.", "r²SCAN+rVV10 can give a metal moments that are too large, or that the real one lacks, and can choose the wrong order."], "caution": "Some of these results are doubtful; see the notes after them.", "values": {"magnetic_order": "ferromagnetic", "kind_of_order_is_decided_in_this_method": true, "net_moment_μB_per_formula_unit": 12.0, "magnetisation_T": 0.3, "site_moments_μB": {"Np": 3.7, "Pu": 4.75, "Te1": -0.11, "Te2": -0.11}, "spin_polarisation_at_fermi_level_percent": 100, "whole_band_gap_of_the_insulating_spin_eV": 2.31, "with_spin_orbit": {"sizes_of_spin_moments_μB": {"Np": 3.53, "Pu": 4.59}, "net_spin_moment_μB_per_formula_unit": 11.66}, "without_it_on_the_same_k_points": {"sizes_of_spin_moments_μB": {"Np": 3.7, "Pu": 4.75}, "net_spin_moment_μB_per_formula_unit": 12.0}, "list_of_orders": [{"order": "parallel spins", "energy_meV_per_magnetic_atom": 0}, {"order": "spins opposed in none of the Np–Np pairs at 4.48 Å, none of the Np–Pu pairs at 4.49 Å and all of the Np–Np pairs at 9.39 Å", "energy_meV_per_magnetic_atom": 3.0}, {"order": "spins opposed in all of the Np–Np pairs at 4.48 Å, none of the Np–Pu pairs at 4.49 Å and all of the Np–Np pairs at 9.39 Å", "energy_meV_per_magnetic_atom": 33}, {"order": "Np opposed to Pu (spins opposed in none of the Np–Np pairs at 4.48 Å, all of the Np–Pu pairs at 4.49 Å and none of the Np–Np pairs at 9.39 Å)", "energy_meV_per_magnetic_atom": 71}]}, "structure": {"cell": {"a": 7.748, "b": 13.432, "c": 9.445, "beta": 106.17}, "sites": [["Cs", "4g", 0, 0.1672, 0], ["Np", "4h", 0, 0.3326, 0.5], ["Pu", "2c", 0, 0, 0.5], ["Te", "4i", 0.2662, 0, 0.3082], ["Te", "8j", 0.2316, 0.1636, 0.6933]], "relaxed_in": "r²SCAN+rVV10", "starting_structure": "a calculated one from the Alexandria database"}, "ground_state": {"method": "r²SCAN+rVV10", "program": "dft", "energy_above_hull_meV_per_atom": 14}, "notes_on_the_results": {"notes": ["By their coarse meshes of k-points, the list's energies can be several meV off.", "This is the lowest state found from 13 collinear starts. The list's distances and energies, per Np or Pu atom, are from rougher runs with fewer k-points, on the structure relaxed from parallel spins. With the two compared states relaxed and with the full k-points, the best other state lies 12.7 meV per Np or Pu atom higher. The list leaves out further states, from +33 up.", "It is a half-metal, with its gap in the minority spin. DFT can miss strong correlation in the 5f bands of neptunium and plutonium, so the real states at the Fermi level may be quite different.", "The ground state's bands, in r²SCAN+rVV10, touch or overlap only slightly, and that functional can close a real gap.", "Spin–orbit coupling takes the ground state's density of states at the Fermi level from 0.10 to 0.33 per eV per atom."]}}